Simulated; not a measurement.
{"formula": "Mg4Co2In5", "space_group": "P2/m", "property": "magnetic ground state among collinear orders", "method": {"name": "r²SCAN", "program": "dft", "known_error": "On metals of V to Ni other than oxides and halides in our tests, it told rightly whether a magnet has a net moment or is an antiferromagnet in 82 of 96, made strong magnets' net moments 14% too large on average, and gave moments to 13 of 22 that have no magnetic order. Its competing phases and elements may have used any of our builds. Put on one zero, their energies agreed within 0.13 meV per atom in nine of ten, but about one magnetic run in fifty ended in another state."}, "notes": ["The moments are spins alone, and a site's is that within a sphere whose radius is about 0.4 of its atom's shortest bond.", "A label such as Mg1 counts that element's sites, in the structure's order.", "r²SCAN puts the magnetic metals Cr, Fe and Co too low in energy beside many of their compounds, so one that has been made can seem unstable, most of all where that element is among its competing phases.", "Plain r²SCAN's moments in the antiferromagnetic metals that we tested were about right where the measured ones are large, but 1 to 2 μB too high where those are about 2 μB or less. Plain r²SCAN also gives moments, small or large, to many metals that have no magnetic order."], "caution": "Some of these results are doubtful; see the notes after them.", "values": {"magnetic_order": "antiferromagnetic", "kind_of_order_is_decided_in_this_method": true, "net_moment_μB_per_formula_unit": 0.0, "site_moments_μB": {"Mg1": [0.04, -0.04], "Co": [1.61, -1.61]}, "list_of_orders": [{"order": "the ground state's order (spins opposed in none of the Co–Co pairs at 2.29 Å, none at 3.21 Å, none at 7.10 Å and all at 7.21 Å)", "energy_meV_per_magnetic_atom": -7.6}, {"order": "spins opposed in none of the Co–Co pairs at 2.29 Å, none at 3.21 Å, all at 7.10 Å and all at 7.21 Å", "energy_meV_per_magnetic_atom": -5.3}, {"order": "spins opposed in none of the Co–Co pairs at 2.29 Å, none at 3.21 Å, all at 7.10 Å and none at 7.21 Å", "energy_meV_per_magnetic_atom": -1.6}, {"order": "parallel spins", "energy_meV_per_magnetic_atom": 0}, {"order": "spins opposed in all of the Co–Co pairs at 2.29 Å, all at 3.21 Å, none at 7.10 Å and all at 7.21 Å", "energy_meV_per_magnetic_atom": 193}]}, "structure": {"cell": {"a": 7.547, "b": 3.205, "c": 9.232, "beta": 94.18}, "sites": [["Mg", "2m", 0.2816, 0, 0.5658], ["Mg", "2m", 0.3126, 0, 0.1542], ["Co", "2n", 0.4376, 0.5, 0.3833], ["In", "1b", 0, 0.5, 0], ["In", "2n", 0.0567, 0.5, 0.333], ["In", "2n", 0.3498, 0.5, 0.8513]], "relaxed_in": "r²SCAN", "starting_structure": "a calculated one from the Alexandria database"}, "ground_state": {"method": "r²SCAN", "program": "dft", "energy_above_hull_meV_per_atom": 98}, "notes_on_the_results": {"notes": ["By their coarse meshes of k-points, the list's energies can be several meV off.", "Spins are parallel out to 7.10 Å, and opposed in all of the Co–Co pairs at 7.21 Å and in none at 7.55 Å. The spins form (001) layers 2.1 to 7.1 Å apart, two up and two down.", "This is the lowest state found from 19 collinear starts. The list's distances and energies, per Co, are from rougher runs with fewer k-points, on the structure relaxed from parallel spins. With the full k-points, and relaxed only where that promised a gain, this state lies 6.6 meV per Co below parallel spins. Relaxing this order promised next to no gain, so its structure is the one to which the parallel start relaxed. The list leaves out further states, from +36 up."]}}